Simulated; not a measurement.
{"formula": "CaAu6Al", "space_group": "P4/mmm", "property": "plasma frequency and Fermi velocity", "method": {"name": "r²SCAN", "program": "The DFT code and BoltzTraP2 26.3.1", "known_error": "In our tests on 28 metals, its plasma frequencies missed the measured ones by 13% in the median and were mostly too high, most of all in the magnets Fe and FeSn, at 1.7 and 2.6 times the measured."}, "notes": ["BoltzTraP2 interpolated the bands from 2023 irreducible k-points. The sums over the Fermi surface are at 300 K, without spin–orbit coupling. The plasma frequency is Drude's, unscreened. All electrons are taken to have one mean free path λ, which isn't calculated. Correlations that make electrons heavier are left out."], "structure": {"cell": {"a": 4.007, "c": 10.033}, "sites": [["Ca", "1a", 0, 0, 0], ["Au", "2h", 0.5, 0.5, 0.1317], ["Au", "4i", 0, 0.5, 0.3348], ["Al", "1b", 0, 0, 0.5]], "relaxed_in": "r²SCAN", "starting_structure": "a calculated one from the Alexandria database"}, "values": {"plasma_frequency_eV": 5.25, "rms_fermi_velocity_1e5_m_per_s": 6.97, "resistivity_times_mean_free_path_1e-16_ohm_m2": 14.6, "lowest_plasma_frequency_eV": 4.25, "highest_plasma_frequency_eV": 5.69, "resistivity_times_mean_free_path_along_best_axis_1e-16_ohm_m2": 13.6, "resistivity_times_mean_free_path_along_worst_axis_1e-16_ohm_m2": 17.2}, "ground_state": {"method": "r²SCAN", "program": "dft", "energy_above_hull_meV_per_atom": 63, "magnetic_order": "none"}, "notes_on_the_results": {"notes": ["The plasma frequency is 5.69 eV in the ab plane and 4.25 along c, with a root mean square of 5.25. On their own k-mesh, these sums have 0.44 states per eV and atom at the Fermi level.", "The resistivity times λ is 13.6 × 10⁻¹⁶ Ω m² in the ab plane and 17.2 along c, with a harmonic mean of 14.6."]}, "run_times": {"this_property": ["r²SCAN single point with band energies, 2 runs (8 atoms, 294 k-points): 18 s (bands at 56 k-points) and 19 s (bands at 135 k-points) on 4 vCPUs (AMD EPYC).", "r²SCAN single point with band energies, 8 runs (8 atoms, 294 k-points): from 10 s (bands at 315 k-points) to 16 s (bands at 780 k-points) on 16 vCPUs (AMD EPYC), summing to 1.7 min.", "BoltzTraP2, band interpolation and Boltzmann transport, 5 runs (8 atoms, 8 bands): from 14 s (56 irreducible k-points) to 39 s (2,023 irreducible k-points) on 4 vCPUs (Intel Xeon), summing to 1.7 min.", "Together these used 36 vCPU-minutes."]}}